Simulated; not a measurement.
{"formula": "CePd2Ga2", "space_group": "P4/nmm", "property": "surface energy and work function", "of": {"face": "(1 0 0)", "termination": "CePd2Ga2, with CePd2Ga2 at 2.18 Å beneath it as cut"}, "method": {"name": "r²SCAN on a slab", "program": "dft", "known_error": "In our r²SCAN tests on four faces of Fe and Ni, work functions were 0.25 to 1.0 eV too low, and Fe's mean surface energy matched measurement; other magnets' are untested."}, "notes": ["The slab was started in the crystal's magnetic order, and no other was tried at the face.", "Its f electrons can settle in other orbitals than the crystal's, which isn't checked directly. In our tests that moved a metal's surface energy by about 0.1 J/m², and made an oxide's far too high.", "The surface stress is rough: in our test on one face of a metal, it went from 0.8 to 1.9 N/m with the mesh and the thickness.", "The moments are sizes, for each element's outermost atoms, however deep those lie. Each is within a sphere whose radius is about 0.4 of its atom's shortest bond, so a change in that bond at the face changes the value by that alone.", "The cut breaks 13.6 Ce–Ga (3.33 to 3.34 Å), 13.6 Ce–Pd (3.30 to 3.37 Å), 9.0 Pd–Ga (2.52 to 2.55 Å), 4.5 Ga–Ga (3.08 Å) and 4.5 Pd–Pd (3.08 Å) bonds per nm², for the two new faces together.", "The slab is bare and stoichiometric. A learned potential (PET-OMat) chose its cut and starting positions, from which r²SCAN relaxed it. A reconstruction may have been missed, and no other thickness was tried.", "The remaining notes are on the crystal's structure and ground state.", "r²SCAN leaves the 4f electron of trivalent Ce at the Fermi level, which can make an insulator a metal. A partly filled 4f shell has several states in r²SCAN, and a calculation can end in one that is up to 0.1 eV per atom above the lowest.", "r²SCAN can give a metal moments that are too large, or that the real one lacks, and can choose the wrong order."], "caution": "Some of these results are doubtful; see the notes after them.", "structure": {"origin_choice": 2, "cell": {"a": 4.349, "c": 10.18}, "sites": [["Ce", "2c", 0.25, 0.25, 0.2525], ["Pd", "2a", 0.75, 0.25, 0], ["Pd", "2c", 0.25, 0.25, 0.63], ["Ga", "2b", 0.75, 0.25, 0.5], ["Ga", "2c", 0.25, 0.25, 0.8742]], "relaxed_in": "r²SCAN", "starting_structure": "a calculated one from the Materials Project", "slab": {"atoms": 60, "thickness_A": 13.0, "surface_cell": {"a": 4.35, "b": 20.36, "gamma": 90.0}}}, "values": {"surface_energy_J_per_m2": 1.14, "work_function_eV": 3.91, "tensile_surface_stress_averaged_over_directions_N_per_m": 0.5, "outer_atoms_move_out_from_slab_middle_A": {"Ce": -0.29, "Pd": {"least": -0.33, "greatest": -0.04}, "Ga": 0.06}, "moment_within_spheres_of_topmost_atoms_μB": {"Ce": 1.08}, "their_moment_within_spheres_in_the_crystal_μB": {"Ce": 1.01}}, "ground_state": {"method": "r²SCAN", "program": "dft", "energy_above_hull_meV_per_atom": 7, "magnetic_order": "antiferromagnetic", "kind_of_order_is_decided_in_this_method": false}, "notes_on_the_results": {"notes": ["Those differ slightly, which adds to the error of any difference between the runs, and can by itself fail a check.", "The remaining notes are on the crystal's structure and ground state.", "The crystal lies 7 meV per atom above another structure of this formula, one from the Materials Project in space group P4/nmm, which starts out like this one and relaxes to a lower minimum.", "The magnetic order is undecided, since the lowest states are too close to rank with confidence."]}, "run_times": {"this_property": ["The learned potential PET-OMat, first guess at the structure, which DFT may not use (20 atoms): 7 s on 4 vCPUs (AMD EPYC).", "The learned potential PET-OMat, screening and relaxations of candidate slabs, 3 runs (at most 96 atoms): from 41 s (1 face) to 2.7 min (9 faces) on 16 vCPUs, summing to 4.3 min.", "r²SCAN relaxation in a fixed cell, with its SCF unconverged (80 atoms, 12 k-points, spin-polarised, cell with vacuum): 38 min on 32 vCPUs (Intel Xeon).", "r²SCAN relaxation in a fixed cell, with its SCF unconverged (40 atoms, 36 k-points, spin-polarised, cell with vacuum): 41 min on 16 vCPUs (Intel Xeon).", "r²SCAN relaxation in a fixed cell, out of memory (80 atoms, 12 k-points, spin-polarised, cell with vacuum): 7 s on 32 vCPUs (Intel Xeon).", "r²SCAN relaxation in a fixed cell, 2 runs (spin-polarised, cell with vacuum): 2.4 h (40 atoms, 36 k-points, 4 steps) and 2.5 h (80 atoms, 12 k-points, 7 steps) on 32 vCPUs (Intel Xeon).", "r²SCAN relaxation in a fixed cell, 2 runs (spin-polarised, cell with vacuum): 9.4 min (20 atoms, 81 k-points, 4 steps) and 88 min (60 atoms, 18 k-points, 7 steps) on 16 vCPUs (Intel Xeon).", "r²SCAN single point, with its SCF unconverged, 2 runs (80 atoms, 27 k-points, spin-polarised, cell with vacuum): 2.0 to 2.8 h each on 32 vCPUs (Intel Xeon).", "r²SCAN single point, with its SCF unconverged (40 atoms, 81 k-points, spin-polarised, cell with vacuum): 76 min on 16 vCPUs (Intel Xeon).", "r²SCAN single point, out of memory (80 atoms, 27 k-points, spin-polarised, cell with vacuum): 4 s on 32 vCPUs (Intel Xeon).", "r²SCAN single point, 4 runs (spin-polarised): from 1.8 min (20 atoms, 676 k-points) to 83 min (20 atoms, 169 k-points, cell with vacuum) on 16 vCPUs, summing to 1.7 h.", "r²SCAN single point (40 atoms, 81 k-points, spin-polarised, cell with vacuum): 2.8 h on 32 vCPUs (Intel Xeon).", "r²SCAN single point (60 atoms, 39 k-points, spin-polarised, cell with vacuum): 4.5 min on 16 vCPUs (Intel Xeon).", "Together these used 508 vCPU-hours.", "These runs were for 4 cuts of its faces together."]}}